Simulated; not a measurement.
{"formula": "UNi5Si3", "space_group": "Pnma", "property": "orbital make-up of the electronic states", "method": {"name": "r²SCAN, with Löwdin's projections of the states", "program": "our DFT code", "known_error": "In our tests on 61 crystals, our DFT code and VASP agreed within 0.05 eV on a centre and 1 point on a share nine times in ten, but another choice of orbitals often changes a share by 10 to 60% of itself, and typically moves a centre by 0.1 eV, or by 0.3 for an early metal's d and 0.7 for a metal's p."}, "notes": ["Our DFT code projects the states on free atoms' orbitals, made orthogonal by Löwdin's method, and our own script averages over energy, so counts and shares are approximate.", "A shell's centre is the mean energy of the middle 80% of its filled states, over all its element's atoms, and its marks are the means around their 10% and 90% points. Its count includes its share of the bonds, so a formally empty shell has one too.", "Energies are from the Fermi level, and states are counted down to −12 eV, or −17 for U 6d and Si 3p. A shell may have gaps between its marks, so its centre is a mean and needn't be a level. Weight in a distant band can pull a mark far out, and the centre too.", "In reality the 5f states of U are much changed by spin–orbit coupling and by correlation, which are left out, so their figures are only a rough guide.", "Densities of states are of both spins, and are converged to about 5%, except beside narrow peaks and in dips. Those at the Fermi level are averaged over about 0.1 eV, so beside a steep edge they take in its tail.", "The rest of the states lies in shells that aren't named, such as most elements' outer s, or in no orbital, as between the atoms. Most metals' empty p shells aren't projected on, so their neighbours' counts and shares take in part of that weight.", "The d shell of U is wide enough to take in part of the neighbours' states, so its weight in the filled states and at the Fermi level can be too high.", "The remaining notes are on the crystal's structure and ground state.", "A partly filled 5f shell has several states in r²SCAN, and a calculation can end in one that is up to 0.1 eV per atom above the lowest, with another gap and another ranking of the magnetic orders. In our tests, r²SCAN's volumes for metals with moments on uranium ran from 4% too small to 7% too large.", "DFT can miss strong correlation in the 5f bands of uranium, so the real states at the Fermi level may be quite different.", "r²SCAN can give a metal moments that are too large, or that the real one lacks, and can choose the wrong order."], "caution": "The crystal's structure or ground state is in some doubt; see the notes after the results.", "structure": {"cell": {"a": 18.738, "b": 3.807, "c": 6.521}, "sites": [["U", "4c", 0.1443, 0.25, 0.1232], ["Ni", "4c", 0.0167, 0.25, 0.3884], ["Ni", "4c", 0.1144, 0.25, 0.6489], ["Ni", "4c", 0.2922, 0.25, 0.9395], ["Ni", "4c", 0.3024, 0.25, 0.3285], ["Ni", "4c", 0.4943, 0.25, 0.6372], ["Si", "4c", 0.2347, 0.25, 0.6319], ["Si", "4c", 0.4133, 0.25, 0.9231], ["Si", "4c", 0.4285, 0.25, 0.344]], "relaxed_in": "r²SCAN", "starting_structure": "a calculated one from the Open Quantum Materials Database"}, "values": {"filled_shells": {"U 6d": {"electrons_per_atom": 3.2, "centre_eV": -3.56, "lower_mark_eV": -8.5, "upper_mark_eV": -0.6}, "U 5f": {"electrons_per_atom": 2.9, "centre_eV": -0.86, "lower_mark_eV": -3.0, "upper_mark_eV": -0.2}, "Ni 3d": {"electrons_per_atom": 8.9, "centre_eV": -2.4, "lower_mark_eV": -4.2, "upper_mark_eV": -1.0}, "Si 3p": {"electrons_per_atom": 3.0, "centre_eV": -4.14, "lower_mark_eV": -6.7, "upper_mark_eV": -1.2}}, "states_at_the_fermi_level_per_eV_per_atom": 0.67, "mean_states_per_eV_per_atom_in_ranges_from_the_fermi_level": {"−1.5 to 0 eV": 0.96, "−0.3 to 0 eV": 0.76, "0 to 0.3 eV": 0.56, "0 to 1.5 eV": 0.71}, "shares_at_the_fermi_level_percent": {"Ni 3d": 44, "U 5f": 26, "Si 3p": 14, "U 6d": 10, "the rest": 6}, "states_at_the_fermi_level_per_eV_per_atom_of_its_element": {"U 6d": 0.6, "U 5f": 1.55, "Ni 3d": 0.54, "Si 3p": 0.29}}, "ground_state": {"method": "r²SCAN", "program": "our DFT code", "energy_above_hull_meV_per_atom": 0, "magnetic_order": "antiferromagnetic"}, "notes_on_the_results": {"notes": ["Within 1.5 eV of the Fermi level the density of states, per eV and atom and averaged over about 0.1 eV, is highest (1.69) at the lower end of that range. Within 1.5 eV of the Fermi level it is lowest (0.43) at +0.30 eV.", "The remaining notes are on the crystal's structure and ground state.", "The ground state's moments on uranium are the spins alone, without the orbital moments that spin–orbit coupling brings. The real moments on uranium, and their order, may be quite different, and in many such metals they vanish."]}, "run_times": {"this_property": ["Our DFT code, r²SCAN single point with density of states (72 atoms, 90 k-points, 360-point k-mesh for the density of states, spin-polarised): 1.9 h on 16 vCPUs (Intel Xeon)."]}}